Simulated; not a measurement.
{"formula": "PaOS", "space_group": "P4/nmm", "property": "electric field gradients and quadrupole couplings", "method": {"name": "r²SCAN", "program": "dft", "known_error": "In our tests on 74 crystals, none a known magnet or with a U, 83 quadrupole couplings lay typically 10% from the measured ones, but small ones can be far off, and in four salts with nearly degenerate d orbitals Fe's Mössbauer splittings were mostly 1.6 to 3 times too large."}, "notes": ["The gradients are for atoms at rest. Vzz is the tensor's principal value of largest size. A coupling is the size of eQVzz/h, for the isotope's tabulated quadrupole moment Q (Stone, IAEA, INDC(NDS)-0833, 2021).", "Spin–orbit coupling is left out, which can move the gradients at and beside Pa. In our tests it moved some heavy elements' by next to nothing, and Bi's in Bi₂Se₃ by over half.", "The gradients are those of the magnetic state, whose order, uneven filling of the orbitals or slight distortion can give a site a gradient or an asymmetry that the structure's symmetry forbids. Where it makes a site's atoms differ, the largest is given. An NQR line leaves out the hyperfine field of that order, which would split it.", "The remaining notes are on the crystal's structure and ground state.", "Few compounds of Pa have been made, so a missing competing phase is likelier than usual.", "A partly filled 5f shell has several states in r²SCAN, and a calculation can end in one that is up to 0.1 eV per atom above the lowest, with another gap and another ranking of the magnetic orders.", "r²SCAN puts the filled 5f levels of protactinium too high and the empty ones too low, so the real gap may be much wider than r²SCAN's.", "The ground state's two gaps alone don't show whether spin–orbit coupling has inverted the bands.", "With spin–orbit coupling a gap in r²SCAN is usually too narrow, unless the bands are inverted, so it needn't be nearer the real one than the gap without.", "r²SCAN can choose the wrong magnetic order, or give one to a crystal that really has none."], "caution": "The crystal's structure or ground state is in some doubt; see the notes after the results.", "values": {"sites": {"Pa": {"Vzz_1e21_V_per_m2": null}, "O": {"Vzz_1e21_V_per_m2": 1.04, "asymmetry": 0.42, "Vzz_axis": "along c", "isotope": "17O", "quadrupole_coupling_size_MHz": 0.643, "highest_NQR_line_MHz": 0.187}, "S": {"Vzz_1e21_V_per_m2": -2.25, "asymmetry": 0.12, "isotope": "33S", "quadrupole_coupling_size_MHz": 3.77, "highest_NQR_line_MHz": 1.89}}}, "structure": {"origin_choice": 2, "cell": {"a": 3.815, "c": 6.809}, "sites": [["Pa", "2c", 0.25, 0.25, 0.2047], ["O", "2a", 0.75, 0.25, 0], ["S", "2c", 0.25, 0.25, 0.6384]], "relaxed_in": "r²SCAN", "starting_structure": "a calculated one from the Alexandria database"}, "ground_state": {"method": "r²SCAN", "program": "dft", "energy_above_hull_meV_per_atom": 0, "magnetic_order": "antiferromagnetic"}, "notes_on_the_results": {"notes": ["In 10²¹ V/m², Vzz comes out as +10.7 (asymmetry 0.10) at Pa. That isn't given as a value, since the f shell may be partly filled, and this calculation can't be relied on for which of its orbitals are filled.", "By Löwdin's projections, O's p orbital along the axis of Vzz holds 1.58 electrons, and the two across it 1.61 each on average. These counts move charge from anions to cations, so they compare only between sites with like neighbours, and to about 0.03 electron. In our tests an imbalance of under 0.2 electron followed the gradient poorly.", "The remaining notes are on the crystal's structure and ground state.", "The ground state's moments on protactinium are the spins alone, without the orbital moments that spin–orbit coupling brings. The real moments on protactinium, and their order, may be quite different, or they may vanish.", "In its magnetic order, a distortion strains the crystal by up to 0.7% and shifts atoms by up to 0.05 Å, which is averaged out in the structure that is given."]}, "run_times": {"this_property": ["r²SCAN single point with electric field gradients (12 atoms, 192 k-points, spin-polarised): 25 s on 16 vCPUs (AMD EPYC).", "r²SCAN single point (12 atoms, 192 k-points, spin-polarised): 21 s on 16 vCPUs (AMD EPYC).", "Together these used 12 vCPU-minutes."]}}